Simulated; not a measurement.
{"material": "amorphous Ta₀.₉Zr₀.₁O₂.₄₅ on 4H-SiC", "family": "amorphous insulators on GaN and silicon carbide", "design": {"channel": "4H-SiC", "host": "Ta", "guest": "Zr", "share": 0.1, "nitrogen": 0}, "what": "one cell of amorphous Ta₀.₉Zr₀.₁O₂.₄₅", "formula": "Ta26Zr3O71", "method": "Quenched from the melt with the learned potential PET-MAD, which also gave the vibrations, and relaxed with its cell in r²SCAN (our DFT code). The gap with vibrations is from one snapshot, so its difference from the gap at rest is noisy. A gap is at Γ. It passes over one filled level for every 20 anions, and up to as many empty ones that are spread over fewer than ten atoms. The optical permittivity is from r²SCAN in VASP.", "check_against_measurements": {"summary": "Barriers for holes were compared with 18 photoemission values from three groups, mostly of simple oxides on GaN. A change of insulator within one group's values was 0.63 eV off, against 1.03 eV for predicting no change, but among the metal oxides alone it was hardly better than predicting no change. Barriers for electrons failed the same check (1.6 eV off, no better than no change), and oxynitrides, the interface's own dipole and the other properties are unchecked.", "properties": {"barrier for holes": {"bar": "missed, with an error in a change of 0.63 eV, where 0.5 was allowed and predicting no change gives 1.03", "least_change_taken_as_resolved": "0.65 eV"}}, "failed": {"barrier for electrons": "an error in a change of 1.63 eV, against a bar of 0.50 and 1.60 for predicting no change"}}, "caveats": ["The hybrid's gaps of these glasses can miss those of real films by about 2 eV either way. Silica's is 9.9 eV against a measured 8.9 (Afanas'ev and Stesmans, 2000), and MgO's barriers on GaN are 2.3 eV for holes and 0.1 for electrons, against a measured 1.2 and 2.8 (Supardan and colleagues, 2019)."], "caution": "Some of these results are doubtful; see the notes after them.", "quench_ps": 14.1, "partly_crystallised": false, "density_g_cm3": 6.37, "optical_permittivity_zz": 3.881, "gap_ev": {"r2scan": 4.129, "hse06": 5.184, "dielectric_dependent_pbe0": 6.022, "dielectric_dependent_pbe0_with_vibrations": 5.76}, "cations": {"Ta": {"anions_around": 5.462, "median_bond_angstrom": 1.947}, "Zr": {"anions_around": 5.333, "median_bond_angstrom": 2.076}}, "largest_force_left_ev_angstrom": 0.033, "structure_from_learned_potential": {"lattice_angstrom": [[11.726, 0.0, 0.0], [0.0, 11.726, 0.0], [0.0, 0.0, 11.726]], "sites_fractional": [["O", 0.3439, 0.2376, 0.5036], ["O", 0.3793, 0.8394, 0.2088], ["O", 0.6765, 0.3422, 0.5645], ["Ta", 0.9342, 0.9584, 0.0579], ["Ta", 0.9296, 0.3774, 0.636], ["O", 0.6197, 0.4379, 0.2842], ["O", 0.9015, 0.2015, 0.9149], ["Ta", 0.8547, 0.3461, 0.9935], ["O", 0.4778, 0.5381, 0.9507], ["O", 0.7857, 0.4723, 0.9263], ["Ta", 0.1557, 0.3265, 0.863], ["O", 0.3131, 0.4373, 0.3755], ["O", 0.6638, 0.1523, 0.8311], ["Ta", 0.7108, 0.361, 0.4036], ["O", 0.431, 0.5609, 0.1755], ["O", 0.6885, 0.8872, 0.7515], ["O", 0.5015, 0.0747, 0.635], ["O", 0.3803, 0.2223, 0.2483], ["O", 0.4582, 0.7906, 0.9763], ["O", 0.5353, 0.9834, 0.3569], ["Ta", 0.3183, 0.8073, 0.0594], ["Ta", 0.1908, 0.2123, 0.5859], ["O", 0.4474, 0.8623, 0.743], ["O", 0.7961, 0.0108, 0.9998], ["O", 0.6366, 0.5788, 0.5955], ["O", 0.0299, 0.2035, 0.6234], ["O", 0.7245, 0.2608, 0.0275], ["O", 0.968, 0.8143, 0.3127], ["Ta", 0.9938, 0.2634, 0.3664], ["O", 0.4939, 0.4329, 0.4755], ["Zr", 0.6388, 0.1857, 0.6721], ["O", 0.0398, 0.2662, 0.2149], ["Ta", 0.3808, 0.9807, 0.6461], ["O", 0.2255, 0.3073, 0.7123], ["Ta", 0.0476, 0.7322, 0.1963], ["Ta", 0.3709, 0.2017, 0.0851], ["Ta", 0.4134, 0.3072, 0.3858], ["O", 0.2087, 0.5946, 0.5257], ["O", 0.2757, 0.6566, 0.0357], ["Ta", 0.7918, 0.928, 0.6333], ["O", 0.6455, 0.0866, 0.1565], ["O", 0.136, 0.2635, 0.4382], ["Zr", 0.6519, 0.095, 0.3175], ["Ta", 0.9482, 0.1541, 0.7714], ["Ta", 0.9219, 0.958, 0.3689], ["Ta", 0.0527, 0.4277, 0.1545], ["O", 0.7704, 0.9727, 0.3476], ["O", 0.057, 0.9998, 0.9668], ["O", 0.0577, 0.4397, 0.566], ["O", 0.6468, 0.6985, 0.8657], ["O", 0.8482, 0.5135, 0.6572], ["O", 0.0089, 0.3558, 0.7813], ["O", 0.7177, 0.0523, 0.5737], ["O", 0.6593, 0.5851, 0.0867], ["O", 0.7827, 0.2418, 0.3248], ["O", 0.0395, 0.365, 0.994], ["O", 0.5003, 0.1617, 0.0129], ["Ta", 0.2141, 0.0456, 0.9233], ["Ta", 0.6607, 0.1097, 0.9922], ["O", 0.236, 0.0631, 0.5982], ["O", 0.5838, 0.9693, 0.9404], ["Zr", 0.4589, 0.8353, 0.3563], ["O", 0.209, 0.4478, 0.1343], ["O", 0.4184, 0.675, 0.433], ["O", 0.9807, 0.1082, 0.3947], ["O", 0.4018, 0.3575, 0.0631], ["O", 0.2464, 0.2237, 0.9633], ["O", 0.5871, 0.7208, 0.2965], ["O", 0.8945, 0.0066, 0.7425], ["O", 0.4062, 0.5255, 0.6482], ["O", 0.3831, 0.8956, 0.5121], ["O", 0.9236, 0.9266, 0.5264], ["O", 0.3113, 0.0389, 0.7995], ["O", 0.9491, 0.6406, 0.4947], ["O", 0.9545, 0.0125, 0.2011], ["O", 0.9356, 0.8026, 0.0832], ["O", 0.1073, 0.1532, 0.8261], ["O", 0.765, 0.7764, 0.5646], ["Ta", 0.6357, 0.553, 0.9222], ["Ta", 0.5602, 0.8428, 0.8536], ["O", 0.8834, 0.3374, 0.477], ["O", 0.6163, 0.465, 0.7887], ["O", 0.1642, 0.8191, 0.145], ["O", 0.1226, 0.6538, 0.3211], ["Ta", 0.5781, 0.581, 0.2218], ["O", 0.7663, 0.522, 0.4161], ["Ta", 0.5467, 0.442, 0.6452], ["Ta", 0.3384, 0.5042, 0.0357], ["O", 0.2466, 0.4501, 0.9044], ["Ta", 0.0721, 0.5604, 0.4439], ["O", 0.244, 0.8843, 0.9404], ["O", 0.8807, 0.4008, 0.1373], ["O", 0.0173, 0.5857, 0.1323], ["O", 0.5723, 0.245, 0.3885], ["Ta", 0.3585, 0.5484, 0.4931], ["O", 0.295, 0.0534, 0.0688], ["O", 0.8305, 0.2454, 0.6951], ["O", 0.5068, 0.294, 0.688], ["Ta", 0.7825, 0.6163, 0.5459], ["O", 0.0299, 0.4448, 0.3298]]}, "structure_after_r2scan": {"lattice_angstrom": [[11.754, 0.059, 0.264], [0.059, 11.431, -0.406], [0.264, -0.406, 11.883]], "sites_fractional": [["O", 0.3694, 0.2278, 0.5187], ["O", 0.3647, 0.8498, 0.2078], ["O", 0.6549, 0.3239, 0.56], ["Ta", 0.9162, 0.9516, 0.0545], ["Ta", 0.9618, 0.3663, 0.6251], ["O", 0.607, 0.4907, 0.3036], ["O", 0.8941, 0.2021, 0.9046], ["Ta", 0.8484, 0.3414, 0.003], ["O", 0.4767, 0.5303, 0.9478], ["O", 0.7731, 0.4593, 0.9337], ["Ta", 0.1569, 0.316, 0.8689], ["O", 0.2913, 0.4556, 0.4021], ["O", 0.6639, 0.1712, 0.8443], ["Ta", 0.6692, 0.3894, 0.4093], ["O", 0.4145, 0.565, 0.172], ["O", 0.6956, 0.8661, 0.7603], ["O", 0.4981, 0.0788, 0.6605], ["O", 0.3339, 0.2296, 0.2454], ["O", 0.4398, 0.8078, 0.9717], ["O", 0.5087, 0.0234, 0.3448], ["Ta", 0.3009, 0.8249, 0.0607], ["Ta", 0.2173, 0.1948, 0.5899], ["O", 0.4608, 0.8393, 0.7337], ["O", 0.7914, 0.9954, 0.97], ["O", 0.6529, 0.5424, 0.5479], ["O", 0.0528, 0.1951, 0.6146], ["O", 0.725, 0.2548, 0.0499], ["O", 0.934, 0.8129, 0.3074], ["Ta", 0.0447, 0.2519, 0.3663], ["O", 0.4777, 0.4283, 0.4792], ["Zr", 0.6368, 0.1907, 0.6871], ["O", 0.0527, 0.2528, 0.2091], ["Ta", 0.3929, 0.965, 0.6559], ["O", 0.2427, 0.2852, 0.7226], ["Ta", 0.0367, 0.7361, 0.1994], ["Ta", 0.3597, 0.1968, 0.0886], ["Ta", 0.3787, 0.3058, 0.3889], ["O", 0.2281, 0.6395, 0.5246], ["O", 0.2715, 0.6633, 0.0371], ["Ta", 0.7952, 0.9151, 0.6432], ["O", 0.6709, 0.0549, 0.1472], ["O", 0.189, 0.2452, 0.4297], ["Zr", 0.6418, 0.1166, 0.2992], ["Ta", 0.9523, 0.1521, 0.7619], ["Ta", 0.9019, 0.9702, 0.3677], ["Ta", 0.0501, 0.4184, 0.1595], ["O", 0.7522, 0.0149, 0.3763], ["O", 0.0439, 0.0169, 0.9897], ["O", 0.0867, 0.4442, 0.564], ["O", 0.6496, 0.7134, 0.9089], ["O", 0.8614, 0.4991, 0.6451], ["O", 0.0226, 0.3479, 0.7766], ["O", 0.7106, 0.0381, 0.6057], ["O", 0.64, 0.5847, 0.095], ["O", 0.7458, 0.264, 0.3375], ["O", 0.0362, 0.3563, 0.9955], ["O", 0.5075, 0.1553, 0.063], ["Ta", 0.1999, 0.0312, 0.9222], ["Ta", 0.6616, 0.1032, 0.994], ["O", 0.2516, 0.0411, 0.5971], ["O", 0.5639, 0.9872, 0.9213], ["Zr", 0.4555, 0.8638, 0.3443], ["O", 0.2047, 0.4486, 0.1309], ["O", 0.4457, 0.6656, 0.391], ["O", 0.0115, 0.0922, 0.3773], ["O", 0.391, 0.3471, 0.0472], ["O", 0.2369, 0.209, 0.9669], ["O", 0.5888, 0.7705, 0.2693], ["O", 0.9047, 0.9966, 0.7391], ["O", 0.4255, 0.5671, 0.6449], ["O", 0.4053, 0.8816, 0.514], ["O", 0.9102, 0.9306, 0.5168], ["O", 0.3027, 0.0092, 0.7978], ["O", 0.9712, 0.6292, 0.4941], ["O", 0.9052, 0.0124, 0.1989], ["O", 0.9387, 0.7943, 0.0752], ["O", 0.105, 0.1372, 0.822], ["O", 0.776, 0.7559, 0.5672], ["Ta", 0.6329, 0.5571, 0.9313], ["Ta", 0.5572, 0.8396, 0.8554], ["O", 0.9292, 0.3077, 0.4733], ["O", 0.631, 0.5145, 0.7698], ["O", 0.1498, 0.8341, 0.1578], ["O", 0.1206, 0.6642, 0.3201], ["Ta", 0.5529, 0.6135, 0.2287], ["O", 0.8027, 0.4935, 0.4009], ["Ta", 0.5484, 0.4526, 0.6497], ["Ta", 0.3335, 0.5062, 0.0381], ["O", 0.2431, 0.4452, 0.9059], ["Ta", 0.1085, 0.5646, 0.4394], ["O", 0.2085, 0.8676, 0.9382], ["O", 0.8817, 0.3972, 0.1468], ["O", 0.0115, 0.5799, 0.1436], ["O", 0.5336, 0.2711, 0.3405], ["Ta", 0.3754, 0.5747, 0.4942], ["O", 0.298, 0.0322, 0.0538], ["O", 0.8438, 0.2426, 0.685], ["O", 0.51, 0.3179, 0.7197], ["Ta", 0.8097, 0.5954, 0.5331], ["O", 0.0625, 0.4347, 0.332]]}, "notes_on_the_results": {"known_limit": "Against 12 measured cases on GaN and SiC, ten of this method's conduction edges were within about 0.8 eV, as often high as low. MgO's was about 3 eV too low, and that of an oxide of Al and Ti 1.5 eV too high. So a change in the barrier for electrons between insulators was no better than predicting none. "}, "run_times": ["r²SCAN and HSE06 on the channel's crystal in our DFT code (8 atoms): 8 s on 16 vCPUs (Intel Xeon).", "melt, quench and vibrations of the glass with PET-MAD, 6 runs (100 atoms): 765 to 1,054 s each on 4 vCPUs (Intel Xeon).", "r²SCAN relaxation of the glass in our DFT code, 6 runs (100 atoms): 142 to 385 s each on 16 vCPUs (AMD EPYC, Intel Xeon).", "levels of the glass in our DFT code, once with HSE06 and twice with dielectric-dependent PBE0, 6 runs (100 atoms): 244 to 753 s each on 16 vCPUs (AMD EPYC, Intel Xeon).", "melt and quench of the insulator on the channel with PET-MAD, 10 runs (273 atoms): 821 to 1,779 s each on 16 vCPUs (AMD EPYC, Intel Xeon).", "r²SCAN relaxation of the stack in our DFT code, 10 runs (369 atoms): 221 to 533 s each on 16 vCPUs (AMD EPYC, Intel Xeon)."]}